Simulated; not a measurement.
{"formula": "LiNbO3", "space_group": "R-3c", "property": "band gap under pressure", "method": {"name": "r²SCAN, from cells of slightly less and more volume with the shape and atoms relaxed, at 0 K", "program": "dft", "known_error": "In our tests of r²SCAN on nine mostly stiff crystals without moments, the gap's dE/d ln V was on average 1.0 eV from the measured one and its dE/dP 7 meV per GPa, though a soft crystal's error per GPa can be many times that."}, "notes": ["The remaining notes are on the crystal's structure and ground state.", "The gap in r²SCAN is typically 20 to 30% too narrow, by our tests."], "values": {"gap_slope_with_pressure_meV_per_GPa": 21.5, "gap_slope_with_log_volume_eV": -3.44, "least_direct_gap_slope_with_log_volume_eV": -2.0, "hydrostatic_bulk_modulus_GPa": 160}, "measured": ["Measured on LiNbO3 (R3c): bulk modulus 112 GPa.", "Measured on LiNbO3 (trigonal, R3c): bulk modulus 117.38 GPa (single crystal, 298 K, Hill average of single-crystal constants, adiabatic, ultrasonic pulse)."], "structure": {"cell": {"a": 5.185, "c": 13.689}, "sites": [["Li", "6a", 0, 0, 0.25], ["Nb", "6b", 0, 0, 0], ["O", "18e", 0.3785, 0, 0.25]], "relaxed_in": "r²SCAN", "starting_structure": "a calculated one from the Materials Project"}, "ground_state": {"method": "r²SCAN", "program": "dft", "energy_above_hull_meV_per_atom": 32, "band_gap_eV": 2.97, "magnetic_order": "none"}, "notes_on_the_results": {"notes": ["With 2% less and more volume (steps of 0.02 in ln V), and the shape and atoms relaxed, the pressure changes by +3.35 and −3.04 GPa, which is a bulk modulus of 160 GPa. Each 1% of volume changes a by 0.35% and c by 0.30%.", "The r²SCAN gap changes by +68 meV when squeezed and by −69 meV when stretched, so dE/d ln V is −3.44 eV and dE/dP is 21.5 meV per GPa.", "The least direct gap changes by +41 meV when squeezed and by −39 meV when stretched, so its dE/d ln V is −2.00 eV and its dE/dP is 12.5 meV per GPa.", "The remaining notes are on the crystal's structure and ground state.", "The crystal lies 32 meV per atom above another structure of this formula, a measured one (COD 2101175) in space group R3c."]}, "run_times": {"this_property": ["r²SCAN relaxation in a fixed cell, 5 runs (10 atoms, 7×7×7 k-mesh): from 3 s (1 step) to 10 s (3 steps) on 16 vCPUs (AMD EPYC), summing to 35 s.", "r²SCAN single point with band energies, 3 runs (10 atoms, 108 k-points, bands at 35 k-points): 3 s each on 4 vCPUs (AMD EPYC), summing to 9 s.", "Together these used 9.9 vCPU-minutes."]}}